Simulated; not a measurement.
{"formula": "Hg(AsF6)Cl", "space_group": "C2", "property": "refractive index and optical absorption", "method": {"name": "r²SCAN by independent particles, moved to HSE06's gap, without excitons, local fields, phonons or spin–orbit coupling", "program": "dft", "known_error": "In our tests on 54 crystals with direct gaps over 1.2 eV, it missed the refractive index measured below the gap by 3% on average, while Abbe numbers were about a quarter too high, and absorption near the edge was often only half the measured."}, "notes": ["If p, d or f levels of Hg form a band edge, spin–orbit coupling mixes them, which can brighten a weak or forbidden transition, though not one that parity forbids, and can shrink the spread between polarisations.", "The onsets share the error of HSE06's gap. In our tests on 150 semiconductors to which it gave 1 to 4 eV, HSE06 missed the measured gap by 0.3 eV on average, and was up to about 1 eV too narrow in ionic ones.", "The remaining notes are on the crystal's structure and ground state.", "The gap of a halide in r²SCAN is typically 25 to 35% too narrow, by our tests."], "structure": {"cell": {"a": 7.984, "b": 8.277, "c": 4.524, "beta": 103.69}, "sites": [["Hg", "2a", 0, 0, 0], ["As", "2a", 0, 0.5805, 0], ["Cl", "2b", 0, 0.1085, 0.5], ["F", "4c", 0.0956, 0.7374, 0.249], ["F", "4c", 0.101, 0.4371, 0.2533], ["F", "4c", 0.1777, 0.5866, 0.8372]], "relaxed_in": "r²SCAN", "starting_structure": "a calculated one from the Alexandria database"}, "values": {"refractive_index_at_long_wavelengths": 1.65, "electronic_permittivity": 2.71, "refractive_index_at_589_nm": 1.68, "refractive_index_at_589_nm_by_polarisation": {"perpendicular to the bc plane": 1.54, "along b": 1.59, "along c": 1.89}, "birefringence_at_long_wavelengths": 0.296, "birefringence_at_589_nm": 0.352, "abbe_number": 23, "onset_of_direct_absorption_at_1_per_μm_eV": 3.93, "onset_above_band_gap_eV": 0.24, "onset_of_direct_absorption_at_10_per_μm_eV": 4.39, "direct_absorption_at_589_nm_per_μm": 0, "efficiency_of_an_ideal_solar_cell_0.5_μm_thick_by_direct_absorption_percent": 0.1}, "ground_state": {"method": "r²SCAN", "program": "dft", "energy_above_hull_meV_per_atom": 0, "magnetic_order": "none"}, "notes_on_the_results": {"notes": ["Every transition is moved up by 1.01 eV, which makes the least direct gap 3.79 eV, as in HSE06. The band gap in HSE06 is 3.68 eV, and without phonons nothing is absorbed between the two.", "The transition across r²SCAN's least direct gap, at Γ, is weak: its Kane energy 2|p|²/m is 0.34 eV, as a mean over polarisations. The first transition at that point whose mean Kane energy is 1 eV or more lies 0.55 eV higher.", "Some polarisation reaches 1 per μm at 3.81 eV, and at 4.33 eV all of them do, a spread of 0.52 eV. The first polarisation lies along b and the last at 24° from a, 90° apart.", "Up to 11 eV, the mean ε₂, smoothed by 0.1 eV, has peaks of 2.8 at 4.7 eV, 1.3 at 6.6 eV, 1.3 at 7.4 eV and 1.9 at 10.7 eV.", "The remaining notes are on the crystal's structure and ground state.", "The crystal's relaxation began in space group P1 with 9 atoms in the primitive cell, and ended within 0.03 Å of the higher symmetry of space group C2."]}, "run_times": {"this_property": ["HSE06 single point with band energies (9 atoms, 72 k-points, bands at 5 k-points): 19 s on 16 vCPUs (AMD EPYC).", "r²SCAN single point with independent-particle optics (9 atoms, 144 k-points, 72-point k-mesh for the optics, 73 bands, k·p interpolation between the k-points): 56 s on 4 vCPUs (Intel Xeon).", "r²SCAN single point with independent-particle optics (9 atoms, 144 k-points, 1 k-point for the optics, 16 empty bands): 35 s on 4 vCPUs (Intel Xeon).", "Together these used 11 vCPU-minutes."]}}